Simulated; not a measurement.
{"formula": "Ba2Zn3As2O2", "space_group": "I4/mmm", "property": "refractive index and optical absorption", "method": {"name": "r²SCAN by independent particles, moved to HSE06's gap, without excitons, local fields, phonons or spin–orbit coupling", "program": "dft", "known_error": "In our tests on 54 crystals with direct gaps over 1.2 eV, it missed the refractive index measured below the gap by 3% on average, while Abbe numbers were about a quarter too high, and absorption near the edge was often only half the measured."}, "notes": ["The onsets share the error of HSE06's gap. In our tests on 150 semiconductors to which it gave 1 to 4 eV, HSE06 missed the measured gap by 0.3 eV on average, and was up to about 1 eV too narrow in ionic ones.", "The remaining notes are on the crystal's structure and ground state.", "The gap of an oxide of Zn, Cd, In or tetravalent Sn in r²SCAN is often half the real one."], "caution": "Some of these results are doubtful; see the notes after them.", "values": {"refractive_index_at_long_wavelengths": 2.87, "electronic_permittivity": 8.23, "refractive_index_at_589_nm": 3.16, "refractive_index_at_589_nm_by_polarisation": {"across c": 3.09, "along c": 3.31}, "birefringence_at_long_wavelengths": 0.001, "birefringence_at_589_nm": 0.223, "abbe_number": null, "onset_of_direct_absorption_at_1_per_μm_eV": 1.28, "onset_above_band_gap_eV": 0.21, "onset_of_direct_absorption_at_10_per_μm_eV": 2.94, "direct_absorption_at_589_nm_per_μm": 3.7, "efficiency_of_an_ideal_solar_cell_0.5_μm_thick_by_direct_absorption_percent": 24.4}, "structure": {"cell": {"a": 4.168, "c": 19.915}, "sites": [["Ba", "4e", 0, 0, 0.4113], ["Zn", "2a", 0, 0, 0], ["Zn", "4d", 0, 0.5, 0.25], ["As", "4e", 0, 0, 0.1753], ["O", "4c", 0, 0.5, 0]], "relaxed_in": "r²SCAN", "starting_structure": "a calculated one from the Materials Project"}, "ground_state": {"method": "r²SCAN", "program": "dft", "energy_above_hull_meV_per_atom": 6, "magnetic_order": "none"}, "notes_on_the_results": {"notes": ["Every transition is moved up by 0.47 eV, which makes the least direct gap 1.16 eV, as in HSE06. The band gap in HSE06 is 1.07 eV, and without phonons nothing is absorbed between the two.", "The transition across r²SCAN's least direct gap, at Γ, is allowed: its Kane energy 2|p|²/m is 1.9 eV, as a mean over polarisations (2.8 across c and 0.00 along c). That is summed over the 2 transitions within about 0.03 eV of the lowest.", "Some polarisation reaches 1 per μm at 1.21 eV, and at 1.80 eV all of them do, a spread of 0.59 eV. By axis, it is first reached at 1.21 eV across c and 1.80 eV along c.", "Up to 8 eV, the mean ε₂, smoothed, has a peak of 15 at 4.2 eV.", "Light of 589 nm lies above the direct gap, so the index there is the real part of a complex one, which we haven't tested and which can change fast with the wavelength. The mean index rises by 0.1772 from 656 to 486 nm, for an Abbe number of 12.2, which doesn't count, since the crystal absorbs at or near those wavelengths.", "Sunlight (AM1.5G) offers 44.9 mA/cm² above the band gap of 1.07 eV, of which a film 500 nm thick on a mirror, with no reflection at its front, absorbs 34.4. With only the radiative loss of a perfect absorber with that gap, a film's efficiency would be 24.4%.", "Spin–orbit coupling, which is left out, narrows the least direct gap by 0.12 eV, and may move the onsets by as much."]}, "run_times": {"this_property": ["HSE06 single point with band energies (9 atoms, 147 k-points, bands at 2 k-points): 73 s on 16 vCPUs (Intel Xeon).", "r²SCAN single point with independent-particle optics, 2 runs (9 atoms, 243 k-points): 12 s (1 k-point for the optics, 24 empty bands) and 85 s (45 empty bands) on 4 vCPUs (AMD EPYC).", "Together these used 26 vCPU-minutes."]}}